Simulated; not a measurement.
{"formula": "Cs(UO2)2(C2O4)2(OH)·H2O", "space_group": "P2_1/m", "property": "orbital make-up of the electronic states", "method": {"name": "r²SCAN+U (U = 1 eV on uranium), with Löwdin's projections of the states", "program": "dft", "known_error": "We haven't tested it with a U on an f shell, and without a U another choice of orbitals often changes a share by 10 to 60% of itself, and typically moves a centre by 0.1 eV, or by 0.3 for an early metal's d and 0.7 for a metal's p."}, "notes": ["The DFT code projects the states on free atoms' orbitals, made orthogonal by Löwdin's method, and our own script averages over energy, so counts and shares are approximate.", "A shell's centre is the mean energy of the middle 80% of its filled states, over all its element's atoms, and its marks are the means around their 10% and 90% points. Its count includes its share of the bonds, so a formally empty shell has one too.", "Energies are from the valence-band top, and states are counted down to −12 eV, or −17 for Cs 5p. A shell may have gaps between its marks, so its centre is a mean and needn't be a level. Weight in a distant band can pull a mark far out, and the centre too.", "The U lowers the filled states of the shell that it acts on and raises the empty ones, so these figures depend on its size.", "In reality the 5f states of U are much changed by spin–orbit coupling and by correlation, which are left out, so their figures are only a rough guide.", "The shares of the highest filled and the lowest empty state are means over any states that are degenerate with them. Those within 0.3 eV can differ, since a flatter band nearby can outweigh that state.", "The rest of the states lies in shells that aren't named, such as most elements' outer s, or in no orbital, as between the atoms. Most metals' empty p shells aren't projected on, so their neighbours' counts and shares take in part of that weight.", "The empty d shell of Cs isn't projected on, so the other atoms' shares take in part of that weight.", "The d shell of U is wide enough to take in part of the neighbours' states, so its weight in the filled states can be too high.", "These states are calculated without spin–orbit coupling, which would split Cs 5p.", "The remaining notes are on the crystal's structure and ground state.", "In our tests on UO₂, CeO₂ and CeF₃, the gap in r²SCAN+U was about 1 to 3 eV too narrow (against the measured gaps in Chen and Kaltsoyannis, J. Phys. Chem. C 126, 11426, 2022; Lukens et al., Chemical Science, 2023; and Itoh et al., Journal of Luminescence, 2009).", "With spin–orbit coupling a gap in r²SCAN+U is usually too narrow, so it needn't be nearer the real one than the gap without."], "caution": "Some of these results are doubtful; see the notes after them.", "values": {"filled_shells": {"Cs 5p": {"electrons_per_atom": 6.0, "centre_eV": -5.35, "lower_mark_eV": -5.8, "upper_mark_eV": -4.7}, "U 6d": {"electrons_per_atom": 1.7, "centre_eV": -3.5, "lower_mark_eV": -6.6, "upper_mark_eV": -1.8}, "U 5f": {"electrons_per_atom": 2.6, "centre_eV": -1.8, "lower_mark_eV": -3.9, "upper_mark_eV": -0.7}, "H 1s": {"electrons_per_atom": 0.3, "centre_eV": -5.72, "lower_mark_eV": -6.5, "upper_mark_eV": -3.3}, "C 2p": {"electrons_per_atom": 1.8, "centre_eV": -6.25, "lower_mark_eV": -10.5, "upper_mark_eV": -2.5}, "O 2p": {"electrons_per_atom": 4.6, "centre_eV": -2.84, "lower_mark_eV": -6.4, "upper_mark_eV": -0.7}}, "shares_within_0.3_eV_of_the_valence_band_top_percent": {"O 2p": 79, "C 2p": 8, "U 5f": 2, "U 6d": 1, "the rest": 9}, "shares_within_0.3_eV_of_the_conduction_band_bottom_percent": {"U 5f": 96, "O 2p": 2, "U 6d": 1, "the rest": 1}, "shares_of_the_highest_filled_state_percent": {"O 2p": 81, "C 2p": 9, "U 5f": 1, "U 6d": 1, "the rest": 9}, "shares_of_the_lowest_empty_state_percent": {"U 5f": 98, "C 2p": 1}}, "structure": {"cell": {"a": 5.544, "b": 13.851, "c": 9.503, "beta": 97.91}, "sites": [["Cs", "2e", 0.0686, 0.25, 0.1418], ["U", "4f", 0.2831, 0.5891, 0.2619], ["H", "2e", 0.4416, 0.25, 0.6411], ["H", "4f", 0.3333, 0.6956, 0.623], ["C", "4f", 0.0164, 0.5474, 0.5414], ["C", "4f", 0.4648, 0.0508, 0.0216], ["O", "2e", 0.5965, 0.25, 0.3217], ["O", "2e", 0.603, 0.25, 0.6943], ["O", "4f", -0.0033, 0.1245, 0.8379], ["O", "4f", 0.0692, 0.0517, 0.3439], ["O", "4f", 0.1277, 0.6136, 0.4863], ["O", "4f", 0.3412, 0.0558, 0.1221], ["O", "4f", 0.433, 0.0578, 0.6391], ["O", "4f", 0.4626, 0.6197, 0.0472]], "relaxed_in": "r²SCAN+U (U = 1 eV on uranium)", "starting_structure": "a calculated one from the Materials Project"}, "ground_state": {"method": "r²SCAN+U", "program": "dft", "energy_above_hull_meV_per_atom": 64, "magnetic_order": "none"}, "notes_on_the_results": {"notes": ["What a shell has below the lowest energy that is counted, as in the 2s bands of N, O and F, is left out, so its count can be short. That limit may run through a band here, so the marks and centres of C 2p may depend on it.", "The highest energy at which Cs 5p holds most of the states is −5.19 eV, with no empty range between that and the next filled states.", "The remaining notes are on the crystal's structure and ground state.", "The ground state's band edges weren't searched for again with spin–orbit coupling, so its gap with that may be too wide."]}, "run_times": {"this_property": ["r²SCAN+U single point with density of states (48 atoms, 45 k-points, 240-point k-mesh for the density of states): 2.8 min on 16 vCPUs (AMD EPYC)."]}}